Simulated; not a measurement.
{"series": "A film of polar (Pca2₁) Hf₀.₅Zr₀.₅O₂ (001), 8 cation planes thick, at the polar bulk's lattice, between Mo(110) electrodes", "what_changes": "the amount of O at the top face", "about": "These values are gathered from the members' own records, and the series may have further members that aren't given here. A pair of members is compared in the methods that have both. The methods disagree on it if two put it in opposite orders, each by more than any stated margin, and it's otherwise too close to tell if one is within that margin. Signs are counted likewise. A percentage is null where the mean size is within the margin. Agreement between methods doesn't show that they're right.", "quantities": [{"quantity": "the electron barrier at the top electrode, with the polarisation pointing towards it, with HSE06's band edges, in eV", "methods_and_checks": ["Each is a shorted, periodic stack at 0 K, relaxed in r²SCAN+rVV10 in VASP from one domain, with interfaces that the learned potential PET-MAD proposed. The other methods are single points on that structure. The electrodes are strained onto the film, by amounts and in cells that can differ between members. An alloy is one ordered arrangement. A stack with an electrode of pure Fe, Co or Ni has collinear spin, and any other has no spin, even if it's magnetic. A barrier is the distance from the Fermi level to the film's band edge, extrapolated to its outermost cations along the straight line of the electrostatic potential at its middle's atoms, whose slope is the field. In a polar (001) fluorite that line is fitted with a tail from each face, which falls to 31% a plane, so its field is the one that the middle would have without the faces' distortions. The values with HSE06's edges are r²SCAN+rVV10's, moved by HSE06's shift of the edge in the film's bulk, so for one bulk their changes are r²SCAN+rVV10's own. These ideal interfaces miss our marks against measured ones, which are rough, oxidised and full of defects. Our 52 barriers with HSE06's edges are a mean of 0.6 eV (28%) off, counting three that we couldn't calculate as wholly wrong, and their changes between electrodes 0.47 eV (94%), with 71% of signs right. In GaN the Fermi level always came out too near the valence band, by up to 1.2 eV. In our own tests, HSE06 in the whole stack differed from its edges alone by a mean of 0.15 eV, and by up to 0.7 (25%). An electrode twice as thick moved two stacks' barriers by up to 0.07 eV (3%), and Quantum ESPRESSO matched VASP's PBEsol barriers to a mean of 0.01 eV (under 1%). Faces of nearly the same energy can have very different barriers, and the search can miss a lower one. Between HfO₂, Hf₀.₅Zr₀.₅O₂ and ZrO₂ on one electrode, beyond the usual shift between those films, 30% of the barriers differed by over 0.25 eV (14% of their mean), and the worst by 2.5 eV, which can reverse the change on switching. So such a difference may come from the face that was found, and not from the film or electrode."], "members": [{"member": "1 O removed for each outermost cation", "note": "The film is reconstructed at the face that the polarisation points towards, which can move a barrier by several tenths of an eV.", "HSE06's edges on r²SCAN+rVV10's line-up": 0.88}, {"member": "1/2 O removed for each outermost cation", "note": "The film is reconstructed at the face that the polarisation points towards, which can move a barrier by several tenths of an eV. It has doubts on the k-mesh.", "HSE06's edges on r²SCAN+rVV10's line-up": 1.47}, {"member": "1/6 O removed for each outermost cation", "note": "The film is reconstructed at the face that the polarisation points towards, which can move a barrier by several tenths of an eV.", "HSE06's edges on r²SCAN+rVV10's line-up": 2.05}, {"member": "no change", "note": "The film is reconstructed at the face that the polarisation points towards, which can move a barrier by several tenths of an eV.", "HSE06's edges on r²SCAN+rVV10's line-up": 1.92}, {"member": "1/6 O added for each outermost cation", "note": "It has doubts on the k-mesh.", "HSE06's edges on r²SCAN+rVV10's line-up": 2.05}, {"member": "1/2 O added for each outermost cation", "note": "The film is reconstructed at the face that the polarisation points towards, which can move a barrier by several tenths of an eV.", "HSE06's edges on r²SCAN+rVV10's line-up": 1.97}, {"member": "1 O added for each outermost cation", "note": "The film is reconstructed at the face that the polarisation points towards, which can move a barrier by several tenths of an eV.", "HSE06's edges on r²SCAN+rVV10's line-up": 1.98}]}, {"quantity": "the electron barrier at the top electrode, with the polarisation pointing towards it, in eV", "methods_and_checks": ["Each is a shorted, periodic stack at 0 K, relaxed in r²SCAN+rVV10 in VASP from one domain, with interfaces that the learned potential PET-MAD proposed. The other methods are single points on that structure. The electrodes are strained onto the film, by amounts and in cells that can differ between members. An alloy is one ordered arrangement. A stack with an electrode of pure Fe, Co or Ni has collinear spin, and any other has no spin, even if it's magnetic. A barrier is the distance from the Fermi level to the film's band edge, extrapolated to its outermost cations along the straight line of the electrostatic potential at its middle's atoms, whose slope is the field. In a polar (001) fluorite that line is fitted with a tail from each face, which falls to 31% a plane, so its field is the one that the middle would have without the faces' distortions. These ideal interfaces miss our marks against measured ones, which are rough, oxidised and full of defects. Our 52 barriers with HSE06's edges are a mean of 0.6 eV (28%) off, counting three that we couldn't calculate as wholly wrong, and their changes between electrodes 0.47 eV (94%), with 71% of signs right. In GaN the Fermi level always came out too near the valence band, by up to 1.2 eV. In our own tests, HSE06 in the whole stack differed from its edges alone by a mean of 0.15 eV, and by up to 0.7 (25%). An electrode twice as thick moved two stacks' barriers by up to 0.07 eV (3%), and Quantum ESPRESSO matched VASP's PBEsol barriers to a mean of 0.01 eV (under 1%). Faces of nearly the same energy can have very different barriers, and the search can miss a lower one. Between HfO₂, Hf₀.₅Zr₀.₅O₂ and ZrO₂ on one electrode, beyond the usual shift between those films, 30% of the barriers differed by over 0.25 eV (14% of their mean), and the worst by 2.5 eV, which can reverse the change on switching. So such a difference may come from the face that was found, and not from the film or electrode."], "members": [{"member": "1 O removed for each outermost cation", "note": "The film is reconstructed at the face that the polarisation points towards, which can move a barrier by several tenths of an eV.", "r²SCAN+rVV10": 0.45, "PBEsol": 0.38, "LDA": 0.35, "RPBE": 0.39, "TASK": 0.55}, {"member": "1/2 O removed for each outermost cation", "note": "The film is reconstructed at the face that the polarisation points towards, which can move a barrier by several tenths of an eV. It has doubts on the k-mesh.", "r²SCAN+rVV10": 1.04, "PBEsol": 0.87, "LDA": 0.82, "RPBE": 0.92, "TASK": 1.29}, {"member": "1/6 O removed for each outermost cation", "note": "The film is reconstructed at the face that the polarisation points towards, which can move a barrier by several tenths of an eV.", "r²SCAN+rVV10": 1.63, "PBEsol": 1.38, "LDA": 1.33, "RPBE": 1.45, "TASK": 1.94}, {"member": "no change", "note": "The film is reconstructed at the face that the polarisation points towards, which can move a barrier by several tenths of an eV.", "r²SCAN+rVV10": 1.49, "PBEsol": 1.26, "LDA": 1.2, "RPBE": 1.33, "TASK": 1.8}, {"member": "1/6 O added for each outermost cation", "note": "It has doubts on the k-mesh.", "r²SCAN+rVV10": 1.63, "PBEsol": 1.39, "LDA": 1.35, "RPBE": 1.46, "TASK": 1.94}, {"member": "1/2 O added for each outermost cation", "note": "The film is reconstructed at the face that the polarisation points towards, which can move a barrier by several tenths of an eV.", "r²SCAN+rVV10": 1.55, "PBEsol": 1.31, "LDA": 1.27, "RPBE": 1.38, "TASK": 1.86}, {"member": "1 O added for each outermost cation", "note": "The film is reconstructed at the face that the polarisation points towards, which can move a barrier by several tenths of an eV.", "r²SCAN+rVV10": 1.55, "PBEsol": 1.33, "LDA": 1.28, "RPBE": 1.39, "TASK": 1.89}], "agreement": {"margin": 0.05, "all methods": {"on_each_member's_sign": {"agree": 7, "disagree": 0}, "on_each_pair's_order": {"agree": 16, "disagree": 0, "too_close_to_tell": 5}}, "PBEsol against r²SCAN+rVV10": {"on_each_member's_sign": {"agree": 7, "disagree": 0}, "on_each_pair's_order": {"agree": 17, "disagree": 0, "too_close_to_tell": 4}, "mean_difference": -0.203, "mean_absolute_difference_as_percent_of_the_mean_size": 15.2, "mean_absolute_difference_in_changes_between_members_as_percent_of_their_mean_size": 14.6}, "LDA against r²SCAN+rVV10": {"on_each_member's_sign": {"agree": 7, "disagree": 0}, "on_each_pair's_order": {"agree": 18, "disagree": 0, "too_close_to_tell": 3}, "mean_difference": -0.249, "mean_absolute_difference_as_percent_of_the_mean_size": 18.6, "mean_absolute_difference_in_changes_between_members_as_percent_of_their_mean_size": 15.7}, "RPBE against r²SCAN+rVV10": {"on_each_member's_sign": {"agree": 7, "disagree": 0}, "on_each_pair's_order": {"agree": 18, "disagree": 0, "too_close_to_tell": 3}, "mean_difference": -0.146, "mean_absolute_difference_as_percent_of_the_mean_size": 10.9, "mean_absolute_difference_in_changes_between_members_as_percent_of_their_mean_size": 9.8}, "TASK against r²SCAN+rVV10": {"on_each_member's_sign": {"agree": 7, "disagree": 0}, "on_each_pair's_order": {"agree": 17, "disagree": 0, "too_close_to_tell": 4}, "mean_difference": 0.276, "mean_absolute_difference_as_percent_of_the_mean_size": 20.7, "mean_absolute_difference_in_changes_between_members_as_percent_of_their_mean_size": 17.6}}}, {"quantity": "the electron barrier at the top electrode, with the polarisation pointing away from it, with HSE06's band edges, in eV", "methods_and_checks": ["Each is a shorted, periodic stack at 0 K, relaxed in r²SCAN+rVV10 in VASP from one domain, with interfaces that the learned potential PET-MAD proposed. The other methods are single points on that structure. The electrodes are strained onto the film, by amounts and in cells that can differ between members. An alloy is one ordered arrangement. A stack with an electrode of pure Fe, Co or Ni has collinear spin, and any other has no spin, even if it's magnetic. A barrier is the distance from the Fermi level to the film's band edge, extrapolated to its outermost cations along the straight line of the electrostatic potential at its middle's atoms, whose slope is the field. In a polar (001) fluorite that line is fitted with a tail from each face, which falls to 31% a plane, so its field is the one that the middle would have without the faces' distortions. The values with HSE06's edges are r²SCAN+rVV10's, moved by HSE06's shift of the edge in the film's bulk, so for one bulk their changes are r²SCAN+rVV10's own. These ideal interfaces miss our marks against measured ones, which are rough, oxidised and full of defects. Our 52 barriers with HSE06's edges are a mean of 0.6 eV (28%) off, counting three that we couldn't calculate as wholly wrong, and their changes between electrodes 0.47 eV (94%), with 71% of signs right. In GaN the Fermi level always came out too near the valence band, by up to 1.2 eV. In our own tests, HSE06 in the whole stack differed from its edges alone by a mean of 0.15 eV, and by up to 0.7 (25%). An electrode twice as thick moved two stacks' barriers by up to 0.07 eV (3%), and Quantum ESPRESSO matched VASP's PBEsol barriers to a mean of 0.01 eV (under 1%). Faces of nearly the same energy can have very different barriers, and the search can miss a lower one. Between HfO₂, Hf₀.₅Zr₀.₅O₂ and ZrO₂ on one electrode, beyond the usual shift between those films, 30% of the barriers differed by over 0.25 eV (14% of their mean), and the worst by 2.5 eV, which can reverse the change on switching. So such a difference may come from the face that was found, and not from the film or electrode."], "members": [{"member": "1 O removed for each outermost cation", "note": "The film is reconstructed at the face that the polarisation points towards, which can move a barrier by several tenths of an eV.", "HSE06's edges on r²SCAN+rVV10's line-up": 1.75}, {"member": "1/2 O removed for each outermost cation", "note": "The film is reconstructed at the face that the polarisation points towards, which can move a barrier by several tenths of an eV. It has doubts on the k-mesh.", "HSE06's edges on r²SCAN+rVV10's line-up": 1.85}, {"member": "1/6 O removed for each outermost cation", "note": "The film is reconstructed at the face that the polarisation points towards, which can move a barrier by several tenths of an eV.", "HSE06's edges on r²SCAN+rVV10's line-up": 2.06}, {"member": "no change", "note": "The film is reconstructed at the face that the polarisation points towards, which can move a barrier by several tenths of an eV.", "HSE06's edges on r²SCAN+rVV10's line-up": 1.99}, {"member": "1/6 O added for each outermost cation", "note": "It has doubts on the k-mesh.", "HSE06's edges on r²SCAN+rVV10's line-up": 1.83}, {"member": "1/2 O added for each outermost cation", "note": "The film is reconstructed at the face that the polarisation points towards, which can move a barrier by several tenths of an eV.", "HSE06's edges on r²SCAN+rVV10's line-up": 1.78}, {"member": "1 O added for each outermost cation", "note": "The film is reconstructed at the face that the polarisation points towards, which can move a barrier by several tenths of an eV.", "HSE06's edges on r²SCAN+rVV10's line-up": 2.32}]}, {"quantity": "the electron barrier at the top electrode, with the polarisation pointing away from it, in eV", "methods_and_checks": ["Each is a shorted, periodic stack at 0 K, relaxed in r²SCAN+rVV10 in VASP from one domain, with interfaces that the learned potential PET-MAD proposed. The other methods are single points on that structure. The electrodes are strained onto the film, by amounts and in cells that can differ between members. An alloy is one ordered arrangement. A stack with an electrode of pure Fe, Co or Ni has collinear spin, and any other has no spin, even if it's magnetic. A barrier is the distance from the Fermi level to the film's band edge, extrapolated to its outermost cations along the straight line of the electrostatic potential at its middle's atoms, whose slope is the field. In a polar (001) fluorite that line is fitted with a tail from each face, which falls to 31% a plane, so its field is the one that the middle would have without the faces' distortions. These ideal interfaces miss our marks against measured ones, which are rough, oxidised and full of defects. Our 52 barriers with HSE06's edges are a mean of 0.6 eV (28%) off, counting three that we couldn't calculate as wholly wrong, and their changes between electrodes 0.47 eV (94%), with 71% of signs right. In GaN the Fermi level always came out too near the valence band, by up to 1.2 eV. In our own tests, HSE06 in the whole stack differed from its edges alone by a mean of 0.15 eV, and by up to 0.7 (25%). An electrode twice as thick moved two stacks' barriers by up to 0.07 eV (3%), and Quantum ESPRESSO matched VASP's PBEsol barriers to a mean of 0.01 eV (under 1%). Faces of nearly the same energy can have very different barriers, and the search can miss a lower one. Between HfO₂, Hf₀.₅Zr₀.₅O₂ and ZrO₂ on one electrode, beyond the usual shift between those films, 30% of the barriers differed by over 0.25 eV (14% of their mean), and the worst by 2.5 eV, which can reverse the change on switching. So such a difference may come from the face that was found, and not from the film or electrode."], "members": [{"member": "1 O removed for each outermost cation", "note": "The film is reconstructed at the face that the polarisation points towards, which can move a barrier by several tenths of an eV.", "r²SCAN+rVV10": 1.33, "PBEsol": 1.11, "LDA": 1.05, "RPBE": 1.17, "TASK": 1.61}, {"member": "1/2 O removed for each outermost cation", "note": "The film is reconstructed at the face that the polarisation points towards, which can move a barrier by several tenths of an eV. It has doubts on the k-mesh.", "r²SCAN+rVV10": 1.43, "PBEsol": 1.2, "LDA": 1.15, "RPBE": 1.26, "TASK": 1.73}, {"member": "1/6 O removed for each outermost cation", "note": "The film is reconstructed at the face that the polarisation points towards, which can move a barrier by several tenths of an eV.", "r²SCAN+rVV10": 1.64, "PBEsol": 1.39, "LDA": 1.33, "RPBE": 1.45, "TASK": 1.95}, {"member": "no change", "note": "The film is reconstructed at the face that the polarisation points towards, which can move a barrier by several tenths of an eV.", "r²SCAN+rVV10": 1.57, "PBEsol": 1.33, "LDA": 1.27, "RPBE": 1.39, "TASK": 1.89}, {"member": "1/6 O added for each outermost cation", "note": "It has doubts on the k-mesh.", "r²SCAN+rVV10": 1.41, "PBEsol": 1.17, "LDA": 1.12, "RPBE": 1.23, "TASK": 1.71}, {"member": "1/2 O added for each outermost cation", "note": "The film is reconstructed at the face that the polarisation points towards, which can move a barrier by several tenths of an eV.", "r²SCAN+rVV10": 1.35, "PBEsol": 1.12, "LDA": 1.07, "RPBE": 1.18, "TASK": 1.67}, {"member": "1 O added for each outermost cation", "note": "The film is reconstructed at the face that the polarisation points towards, which can move a barrier by several tenths of an eV.", "r²SCAN+rVV10": 1.9, "PBEsol": 1.57, "LDA": 1.53, "RPBE": 1.66, "TASK": 2.31}], "agreement": {"margin": 0.05, "all methods": {"on_each_member's_sign": {"agree": 7, "disagree": 0}, "on_each_pair's_order": {"agree": 18, "disagree": 0, "too_close_to_tell": 3}}, "PBEsol against r²SCAN+rVV10": {"on_each_member's_sign": {"agree": 7, "disagree": 0}, "on_each_pair's_order": {"agree": 18, "disagree": 0, "too_close_to_tell": 3}, "mean_difference": -0.249, "mean_absolute_difference_as_percent_of_the_mean_size": 16.4, "mean_absolute_difference_in_changes_between_members_as_percent_of_their_mean_size": 15.5}, "LDA against r²SCAN+rVV10": {"on_each_member's_sign": {"agree": 7, "disagree": 0}, "on_each_pair's_order": {"agree": 18, "disagree": 0, "too_close_to_tell": 3}, "mean_difference": -0.301, "mean_absolute_difference_as_percent_of_the_mean_size": 19.8, "mean_absolute_difference_in_changes_between_members_as_percent_of_their_mean_size": 14.3}, "RPBE against r²SCAN+rVV10": {"on_each_member's_sign": {"agree": 7, "disagree": 0}, "on_each_pair's_order": {"agree": 18, "disagree": 0, "too_close_to_tell": 3}, "mean_difference": -0.184, "mean_absolute_difference_as_percent_of_the_mean_size": 12.1, "mean_absolute_difference_in_changes_between_members_as_percent_of_their_mean_size": 11.8}, "TASK against r²SCAN+rVV10": {"on_each_member's_sign": {"agree": 7, "disagree": 0}, "on_each_pair's_order": {"agree": 18, "disagree": 0, "too_close_to_tell": 3}, "mean_difference": 0.32, "mean_absolute_difference_as_percent_of_the_mean_size": 21.1, "mean_absolute_difference_in_changes_between_members_as_percent_of_their_mean_size": 18.4}}}, {"quantity": "the upward polarisation in the film's middle, as a share of the bulk's at the same strain, after relaxing from the upward state", "methods_and_checks": ["Each is a shorted, periodic stack at 0 K, relaxed in r²SCAN+rVV10 in VASP from one domain, with interfaces that the learned potential PET-MAD proposed. The other methods are single points on that structure. The electrodes are strained onto the film, by amounts and in cells that can differ between members. An alloy is one ordered arrangement. A stack with an electrode of pure Fe, Co or Ni has collinear spin, and any other has no spin, even if it's magnetic. The barriers' changes on switching also miss our mark. Eight are a mean of 0.7 eV (130%) from measured ones, which is worse than guessing no change. SrRuO₃'s screening length on BaTiO₃ is 2.1 and 3.4 times two measured ones. An electrode twice as thick moved two stacks' changes by 0.05 eV (14 and 10%). Faces of nearly the same energy can have very different barriers, and the search can miss a lower one. Between HfO₂, Hf₀.₅Zr₀.₅O₂ and ZrO₂ on one electrode, beyond the usual shift between those films, 30% of the barriers differed by over 0.25 eV (14% of their mean), and the worst by 2.5 eV, which can reverse the change on switching. So such a difference may come from the face that was found, and not from the film or electrode."], "members": [{"member": "1 O removed for each outermost cation", "note": "The film is reconstructed at the face that the polarisation points towards, which can move a barrier by several tenths of an eV.", "r²SCAN+rVV10": 0.79}, {"member": "1/2 O removed for each outermost cation", "note": "The film is reconstructed at the face that the polarisation points towards, which can move a barrier by several tenths of an eV. It has doubts on the k-mesh.", "r²SCAN+rVV10": 0.91}, {"member": "1/6 O removed for each outermost cation", "note": "The film is reconstructed at the face that the polarisation points towards, which can move a barrier by several tenths of an eV.", "r²SCAN+rVV10": 0.99}, {"member": "no change", "note": "The film is reconstructed at the face that the polarisation points towards, which can move a barrier by several tenths of an eV.", "r²SCAN+rVV10": 0.98}, {"member": "1/6 O added for each outermost cation", "note": "It has doubts on the k-mesh.", "r²SCAN+rVV10": 1.0}, {"member": "1/2 O added for each outermost cation", "note": "The film is reconstructed at the face that the polarisation points towards, which can move a barrier by several tenths of an eV.", "r²SCAN+rVV10": 0.99}, {"member": "1 O added for each outermost cation", "note": "The film is reconstructed at the face that the polarisation points towards, which can move a barrier by several tenths of an eV.", "r²SCAN+rVV10": 0.99}]}, {"quantity": "the downward polarisation in the film's middle, as a share of the bulk's at the same strain, after relaxing from the downward state", "methods_and_checks": ["Each is a shorted, periodic stack at 0 K, relaxed in r²SCAN+rVV10 in VASP from one domain, with interfaces that the learned potential PET-MAD proposed. The other methods are single points on that structure. The electrodes are strained onto the film, by amounts and in cells that can differ between members. An alloy is one ordered arrangement. A stack with an electrode of pure Fe, Co or Ni has collinear spin, and any other has no spin, even if it's magnetic. The barriers' changes on switching also miss our mark. Eight are a mean of 0.7 eV (130%) from measured ones, which is worse than guessing no change. SrRuO₃'s screening length on BaTiO₃ is 2.1 and 3.4 times two measured ones. An electrode twice as thick moved two stacks' changes by 0.05 eV (14 and 10%). Faces of nearly the same energy can have very different barriers, and the search can miss a lower one. Between HfO₂, Hf₀.₅Zr₀.₅O₂ and ZrO₂ on one electrode, beyond the usual shift between those films, 30% of the barriers differed by over 0.25 eV (14% of their mean), and the worst by 2.5 eV, which can reverse the change on switching. So such a difference may come from the face that was found, and not from the film or electrode."], "members": [{"member": "1 O removed for each outermost cation", "note": "The film is reconstructed at the face that the polarisation points towards, which can move a barrier by several tenths of an eV.", "r²SCAN+rVV10": 1.04}, {"member": "1/2 O removed for each outermost cation", "note": "The film is reconstructed at the face that the polarisation points towards, which can move a barrier by several tenths of an eV. It has doubts on the k-mesh.", "r²SCAN+rVV10": 1.01}, {"member": "1/6 O removed for each outermost cation", "note": "The film is reconstructed at the face that the polarisation points towards, which can move a barrier by several tenths of an eV.", "r²SCAN+rVV10": 0.97}, {"member": "1/6 O added for each outermost cation", "note": "It has doubts on the k-mesh.", "r²SCAN+rVV10": 1.02}, {"member": "1/2 O added for each outermost cation", "note": "The film is reconstructed at the face that the polarisation points towards, which can move a barrier by several tenths of an eV.", "r²SCAN+rVV10": 1.01}, {"member": "1 O added for each outermost cation", "note": "The film is reconstructed at the face that the polarisation points towards, which can move a barrier by several tenths of an eV.", "r²SCAN+rVV10": 0.92}]}, {"quantity": "the top electrode's electron barrier with the polarisation pointing away from it, less that with it pointing towards it, in eV", "methods_and_checks": ["Each is a shorted, periodic stack at 0 K, relaxed in r²SCAN+rVV10 in VASP from one domain, with interfaces that the learned potential PET-MAD proposed. The other methods are single points on that structure. The electrodes are strained onto the film, by amounts and in cells that can differ between members. An alloy is one ordered arrangement. A stack with an electrode of pure Fe, Co or Ni has collinear spin, and any other has no spin, even if it's magnetic. A barrier is the distance from the Fermi level to the film's band edge, extrapolated to its outermost cations along the straight line of the electrostatic potential at its middle's atoms, whose slope is the field. In a polar (001) fluorite that line is fitted with a tail from each face, which falls to 31% a plane, so its field is the one that the middle would have without the faces' distortions. A cubic electrode on a perovskite starts from one registry in both polarities, and otherwise each polarity has its own lowest interfaces. A change in their bonding can outweigh the imperfect screening, and reverse the sign. The barriers' changes on switching also miss our mark. Eight are a mean of 0.7 eV (130%) from measured ones, which is worse than guessing no change. SrRuO₃'s screening length on BaTiO₃ is 2.1 and 3.4 times two measured ones. An electrode twice as thick moved two stacks' changes by 0.05 eV (14 and 10%). Faces of nearly the same energy can have very different barriers, and the search can miss a lower one. Between HfO₂, Hf₀.₅Zr₀.₅O₂ and ZrO₂ on one electrode, beyond the usual shift between those films, 30% of the barriers differed by over 0.25 eV (14% of their mean), and the worst by 2.5 eV, which can reverse the change on switching. So such a difference may come from the face that was found, and not from the film or electrode."], "members": [{"member": "1 O removed for each outermost cation", "note": "The film is reconstructed at the face that the polarisation points towards, which can move a barrier by several tenths of an eV.", "r²SCAN+rVV10": 0.87, "PBEsol": 0.73, "LDA": 0.7, "RPBE": 0.77, "TASK": 1.06}, {"member": "1/2 O removed for each outermost cation", "note": "The film is reconstructed at the face that the polarisation points towards, which can move a barrier by several tenths of an eV. It has doubts on the k-mesh.", "r²SCAN+rVV10": 0.39, "PBEsol": 0.33, "LDA": 0.33, "RPBE": 0.35, "TASK": 0.44}, {"member": "1/6 O removed for each outermost cation", "note": "The film is reconstructed at the face that the polarisation points towards, which can move a barrier by several tenths of an eV.", "r²SCAN+rVV10": 0.01, "PBEsol": 0.0, "LDA": 0.0, "RPBE": 0.0, "TASK": 0.01}, {"member": "no change", "note": "The film is reconstructed at the face that the polarisation points towards, which can move a barrier by several tenths of an eV.", "r²SCAN+rVV10": 0.08, "PBEsol": 0.07, "LDA": 0.07, "RPBE": 0.06, "TASK": 0.08}, {"member": "1/6 O added for each outermost cation", "note": "It has doubts on the k-mesh.", "r²SCAN+rVV10": -0.22, "PBEsol": -0.22, "LDA": -0.22, "RPBE": -0.23, "TASK": -0.23}, {"member": "1/2 O added for each outermost cation", "note": "The film is reconstructed at the face that the polarisation points towards, which can move a barrier by several tenths of an eV.", "r²SCAN+rVV10": -0.19, "PBEsol": -0.19, "LDA": -0.19, "RPBE": -0.19, "TASK": -0.19}, {"member": "1 O added for each outermost cation", "note": "The film is reconstructed at the face that the polarisation points towards, which can move a barrier by several tenths of an eV.", "r²SCAN+rVV10": 0.34, "PBEsol": 0.24, "LDA": 0.25, "RPBE": 0.27, "TASK": 0.42}], "agreement": {"margin": 0.05, "all methods": {"on_each_member's_sign": {"agree": 6, "disagree": 0, "too_close_to_tell": 1}, "on_each_pair's_order": {"agree": 19, "disagree": 0, "too_close_to_tell": 2}}, "PBEsol against r²SCAN+rVV10": {"on_each_member's_sign": {"agree": 6, "disagree": 0, "too_close_to_tell": 1}, "on_each_pair's_order": {"agree": 19, "disagree": 0, "too_close_to_tell": 2}, "mean_difference": -0.0457, "mean_absolute_difference_as_percent_of_the_mean_size": 15.2, "mean_absolute_difference_in_changes_between_members_as_percent_of_their_mean_size": 14.1}, "LDA against r²SCAN+rVV10": {"on_each_member's_sign": {"agree": 6, "disagree": 0, "too_close_to_tell": 1}, "on_each_pair's_order": {"agree": 19, "disagree": 0, "too_close_to_tell": 2}, "mean_difference": -0.0486, "mean_absolute_difference_as_percent_of_the_mean_size": 16.2, "mean_absolute_difference_in_changes_between_members_as_percent_of_their_mean_size": 15.5}, "RPBE against r²SCAN+rVV10": {"on_each_member's_sign": {"agree": 6, "disagree": 0, "too_close_to_tell": 1}, "on_each_pair's_order": {"agree": 19, "disagree": 0, "too_close_to_tell": 2}, "mean_difference": -0.0357, "mean_absolute_difference_as_percent_of_the_mean_size": 11.9, "mean_absolute_difference_in_changes_between_members_as_percent_of_their_mean_size": 9.5}, "TASK against r²SCAN+rVV10": {"on_each_member's_sign": {"agree": 6, "disagree": 0, "too_close_to_tell": 1}, "on_each_pair's_order": {"agree": 19, "disagree": 0, "too_close_to_tell": 2}, "mean_difference": 0.0443, "mean_absolute_difference_as_percent_of_the_mean_size": 15.7, "mean_absolute_difference_in_changes_between_members_as_percent_of_their_mean_size": 17.0}}}, {"quantity": "the top electrode's effective screening length, in Å", "methods_and_checks": ["Each is a shorted, periodic stack at 0 K, relaxed in r²SCAN+rVV10 in VASP from one domain, with interfaces that the learned potential PET-MAD proposed. The other methods are single points on that structure. The electrodes are strained onto the film, by amounts and in cells that can differ between members. An alloy is one ordered arrangement. A stack with an electrode of pure Fe, Co or Ni has collinear spin, and any other has no spin, even if it's magnetic. A barrier is the distance from the Fermi level to the film's band edge, extrapolated to its outermost cations along the straight line of the electrostatic potential at its middle's atoms, whose slope is the field. In a polar (001) fluorite that line is fitted with a tail from each face, which falls to 31% a plane, so its field is the one that the middle would have without the faces' distortions. The effective screening length is ε₀ times the barrier's change on switching, over the displacement field's. A cubic electrode on a perovskite starts from one registry in both polarities, and otherwise each polarity has its own lowest interfaces. A change in their bonding can outweigh the imperfect screening, and reverse the sign. The barriers' changes on switching also miss our mark. Eight are a mean of 0.7 eV (130%) from measured ones, which is worse than guessing no change. SrRuO₃'s screening length on BaTiO₃ is 2.1 and 3.4 times two measured ones. An electrode twice as thick moved two stacks' changes by 0.05 eV (14 and 10%). Faces of nearly the same energy can have very different barriers, and the search can miss a lower one. Between HfO₂, Hf₀.₅Zr₀.₅O₂ and ZrO₂ on one electrode, beyond the usual shift between those films, 30% of the barriers differed by over 0.25 eV (14% of their mean), and the worst by 2.5 eV, which can reverse the change on switching. So such a difference may come from the face that was found, and not from the film or electrode."], "members": [{"member": "1 O removed for each outermost cation", "note": "The film is reconstructed at the face that the polarisation points towards, which can move a barrier by several tenths of an eV.", "r²SCAN+rVV10": 0.079}, {"member": "1/2 O removed for each outermost cation", "note": "The film is reconstructed at the face that the polarisation points towards, which can move a barrier by several tenths of an eV. It has doubts on the k-mesh.", "r²SCAN+rVV10": 0.033}, {"member": "1/6 O removed for each outermost cation", "note": "The film is reconstructed at the face that the polarisation points towards, which can move a barrier by several tenths of an eV.", "r²SCAN+rVV10": 0.001}, {"member": "no change", "note": "The film is reconstructed at the face that the polarisation points towards, which can move a barrier by several tenths of an eV.", "r²SCAN+rVV10": 0.007}, {"member": "1/6 O added for each outermost cation", "note": "It has doubts on the k-mesh.", "r²SCAN+rVV10": -0.018}, {"member": "1/2 O added for each outermost cation", "note": "The film is reconstructed at the face that the polarisation points towards, which can move a barrier by several tenths of an eV.", "r²SCAN+rVV10": -0.016}, {"member": "1 O added for each outermost cation", "note": "The film is reconstructed at the face that the polarisation points towards, which can move a barrier by several tenths of an eV.", "r²SCAN+rVV10": 0.029}]}, {"quantity": "the built-in voltage, as the top's electron barrier less the bottom's at no displacement field, in V", "methods_and_checks": ["Each is a shorted, periodic stack at 0 K, relaxed in r²SCAN+rVV10 in VASP from one domain, with interfaces that the learned potential PET-MAD proposed. The other methods are single points on that structure. The electrodes are strained onto the film, by amounts and in cells that can differ between members. An alloy is one ordered arrangement. A stack with an electrode of pure Fe, Co or Ni has collinear spin, and any other has no spin, even if it's magnetic. A barrier is the distance from the Fermi level to the film's band edge, extrapolated to its outermost cations along the straight line of the electrostatic potential at its middle's atoms, whose slope is the field. In a polar (001) fluorite that line is fitted with a tail from each face, which falls to 31% a plane, so its field is the one that the middle would have without the faces' distortions. The four built-in voltages that we checked against measurements were a mean of 1.3 V (about 190%) off, and two had the wrong sign. Faces of nearly the same energy can have very different barriers, and the search can miss a lower one. Between HfO₂, Hf₀.₅Zr₀.₅O₂ and ZrO₂ on one electrode, beyond the usual shift between those films, 30% of the barriers differed by over 0.25 eV (14% of their mean), and the worst by 2.5 eV, which can reverse the change on switching. So such a difference may come from the face that was found, and not from the film or electrode."], "members": [{"member": "1 O removed for each outermost cation", "note": "The film is reconstructed at the face that the polarisation points towards, which can move a barrier by several tenths of an eV.", "r²SCAN+rVV10": -0.69, "PBEsol": -0.6, "LDA": -0.58, "RPBE": -0.62, "TASK": -0.82}, {"member": "1/2 O removed for each outermost cation", "note": "The film is reconstructed at the face that the polarisation points towards, which can move a barrier by several tenths of an eV. It has doubts on the k-mesh.", "r²SCAN+rVV10": -0.32, "PBEsol": -0.28, "LDA": -0.28, "RPBE": -0.29, "TASK": -0.36}, {"member": "1/6 O removed for each outermost cation", "note": "The film is reconstructed at the face that the polarisation points towards, which can move a barrier by several tenths of an eV.", "r²SCAN+rVV10": 0.08, "PBEsol": 0.08, "LDA": 0.08, "RPBE": 0.08, "TASK": 0.08}, {"member": "1/6 O added for each outermost cation", "note": "It has doubts on the k-mesh.", "r²SCAN+rVV10": -0.08, "PBEsol": -0.08, "LDA": -0.07, "RPBE": -0.08, "TASK": -0.09}, {"member": "1/2 O added for each outermost cation", "note": "The film is reconstructed at the face that the polarisation points towards, which can move a barrier by several tenths of an eV.", "r²SCAN+rVV10": -0.07, "PBEsol": -0.06, "LDA": -0.06, "RPBE": -0.06, "TASK": -0.07}, {"member": "1 O added for each outermost cation", "note": "The film is reconstructed at the face that the polarisation points towards, which can move a barrier by several tenths of an eV.", "r²SCAN+rVV10": 0.22, "PBEsol": 0.18, "LDA": 0.19, "RPBE": 0.19, "TASK": 0.29}], "agreement": {"margin": 0.05, "all methods": {"on_each_member's_sign": {"agree": 6, "disagree": 0}, "on_each_pair's_order": {"agree": 14, "disagree": 0, "too_close_to_tell": 1}}, "PBEsol against r²SCAN+rVV10": {"on_each_member's_sign": {"agree": 6, "disagree": 0}, "on_each_pair's_order": {"agree": 14, "disagree": 0, "too_close_to_tell": 1}, "mean_difference": 0.0167, "mean_absolute_difference_as_percent_of_the_mean_size": 12.3, "mean_absolute_difference_in_changes_between_members_as_percent_of_their_mean_size": 13.5}, "LDA against r²SCAN+rVV10": {"on_each_member's_sign": {"agree": 6, "disagree": 0}, "on_each_pair's_order": {"agree": 14, "disagree": 0, "too_close_to_tell": 1}, "mean_difference": 0.0233, "mean_absolute_difference_as_percent_of_the_mean_size": 13.7, "mean_absolute_difference_in_changes_between_members_as_percent_of_their_mean_size": 14.2}, "RPBE against r²SCAN+rVV10": {"on_each_member's_sign": {"agree": 6, "disagree": 0}, "on_each_pair's_order": {"agree": 14, "disagree": 0, "too_close_to_tell": 1}, "mean_difference": 0.0133, "mean_absolute_difference_as_percent_of_the_mean_size": 9.6, "mean_absolute_difference_in_changes_between_members_as_percent_of_their_mean_size": 10.4}, "TASK against r²SCAN+rVV10": {"on_each_member's_sign": {"agree": 6, "disagree": 0}, "on_each_pair's_order": {"agree": 14, "disagree": 0, "too_close_to_tell": 1}, "mean_difference": -0.0183, "mean_absolute_difference_as_percent_of_the_mean_size": 17.1, "mean_absolute_difference_in_changes_between_members_as_percent_of_their_mean_size": 19.6}}}, {"quantity": "the energy polarised upwards less downwards, in J/m²", "methods_and_checks": ["Each is a shorted, periodic stack at 0 K, relaxed in r²SCAN+rVV10 in VASP from one domain, with interfaces that the learned potential PET-MAD proposed. The other methods are single points on that structure. The electrodes are strained onto the film, by amounts and in cells that can differ between members. An alloy is one ordered arrangement. A stack with an electrode of pure Fe, Co or Ni has collinear spin, and any other has no spin, even if it's magnetic. These energies have no measured values to be checked against. Faces of nearly the same energy can have very different barriers, and the search can miss a lower one. Between HfO₂, Hf₀.₅Zr₀.₅O₂ and ZrO₂ on one electrode, beyond the usual shift between those films, 30% of the barriers differed by over 0.25 eV (14% of their mean), and the worst by 2.5 eV, which can reverse the change on switching. So such a difference may come from the face that was found, and not from the film or electrode."], "members": [{"member": "1 O removed for each outermost cation", "note": "The film is reconstructed at the face that the polarisation points towards, which can move a barrier by several tenths of an eV.", "r²SCAN+rVV10": 0.31, "PBEsol": 0.25, "LDA": 0.2, "RPBE": 0.33}, {"member": "1/2 O removed for each outermost cation", "note": "The film is reconstructed at the face that the polarisation points towards, which can move a barrier by several tenths of an eV. It has doubts on the k-mesh.", "r²SCAN+rVV10": 0.17, "PBEsol": 0.16, "LDA": 0.15, "RPBE": 0.19}, {"member": "1/6 O removed for each outermost cation", "note": "The film is reconstructed at the face that the polarisation points towards, which can move a barrier by several tenths of an eV.", "r²SCAN+rVV10": -0.04, "PBEsol": -0.04, "LDA": -0.05, "RPBE": -0.01}, {"member": "1/6 O added for each outermost cation", "note": "It has doubts on the k-mesh.", "r²SCAN+rVV10": -0.07, "PBEsol": -0.06, "LDA": -0.07, "RPBE": -0.05}, {"member": "1/2 O added for each outermost cation", "note": "The film is reconstructed at the face that the polarisation points towards, which can move a barrier by several tenths of an eV.", "r²SCAN+rVV10": -0.16, "PBEsol": -0.15, "LDA": -0.16, "RPBE": -0.12}, {"member": "1 O added for each outermost cation", "note": "The film is reconstructed at the face that the polarisation points towards, which can move a barrier by several tenths of an eV.", "r²SCAN+rVV10": -0.36, "PBEsol": -0.31, "LDA": -0.35, "RPBE": -0.23}], "agreement": {"margin": 0.03, "all methods": {"on_each_member's_sign": {"agree": 5, "disagree": 0, "too_close_to_tell": 1}, "on_each_pair's_order": {"agree": 14, "disagree": 0, "too_close_to_tell": 1}}, "PBEsol against r²SCAN+rVV10": {"on_each_member's_sign": {"agree": 6, "disagree": 0}, "on_each_pair's_order": {"agree": 14, "disagree": 0, "too_close_to_tell": 1}, "mean_difference": 0.0, "mean_absolute_difference_as_percent_of_the_mean_size": 12.6, "mean_absolute_difference_in_changes_between_members_as_percent_of_their_mean_size": 14.2}, "LDA against r²SCAN+rVV10": {"on_each_member's_sign": {"agree": 6, "disagree": 0}, "on_each_pair's_order": {"agree": 14, "disagree": 0, "too_close_to_tell": 1}, "mean_difference": -0.0217, "mean_absolute_difference_as_percent_of_the_mean_size": 13.5, "mean_absolute_difference_in_changes_between_members_as_percent_of_their_mean_size": 15.3}, "RPBE against r²SCAN+rVV10": {"on_each_member's_sign": {"agree": 5, "disagree": 0, "too_close_to_tell": 1}, "on_each_pair's_order": {"agree": 14, "disagree": 0, "too_close_to_tell": 1}, "mean_difference": 0.0433, "mean_absolute_difference_as_percent_of_the_mean_size": 23.4, "mean_absolute_difference_in_changes_between_members_as_percent_of_their_mean_size": 14.2}}}, {"quantity": "the energy of the change, with the film polarised upwards, in eV for each atom or OH added, removed or replaced, against the gases' molecules", "methods_and_checks": ["Each is a shorted, periodic stack at 0 K, relaxed in r²SCAN+rVV10 in VASP from one domain, with interfaces that the learned potential PET-MAD proposed. The other methods are single points on that structure. The electrodes are strained onto the film, by amounts and in cells that can differ between members. An alloy is one ordered arrangement. A stack with an electrode of pure Fe, Co or Ni has collinear spin, and any other has no spin, even if it's magnetic. These energies have no measured values to be checked against. Faces of nearly the same energy can have very different barriers, and the search can miss a lower one. Between HfO₂, Hf₀.₅Zr₀.₅O₂ and ZrO₂ on one electrode, beyond the usual shift between those films, 30% of the barriers differed by over 0.25 eV (14% of their mean), and the worst by 2.5 eV, which can reverse the change on switching. So such a difference may come from the face that was found, and not from the film or electrode."], "members": [{"member": "1 O removed for each outermost cation", "note": "The film is reconstructed at the face that the polarisation points towards, which can move a barrier by several tenths of an eV.", "r²SCAN+rVV10": 4.84, "PBEsol": 4.5, "LDA": 4.96, "RPBE": 3.97}, {"member": "1/2 O removed for each outermost cation", "note": "The film is reconstructed at the face that the polarisation points towards, which can move a barrier by several tenths of an eV. It has doubts on the k-mesh.", "r²SCAN+rVV10": 4.81, "PBEsol": 4.48, "LDA": 4.92, "RPBE": 4.01}, {"member": "1/6 O removed for each outermost cation", "note": "The film is reconstructed at the face that the polarisation points towards, which can move a barrier by several tenths of an eV.", "r²SCAN+rVV10": 4.29, "PBEsol": 4.01, "LDA": 4.45, "RPBE": 3.54}, {"member": "1/6 O added for each outermost cation", "note": "It has doubts on the k-mesh.", "r²SCAN+rVV10": -4.57, "PBEsol": -4.22, "LDA": -4.72, "RPBE": -3.65}, {"member": "1/2 O added for each outermost cation", "note": "The film is reconstructed at the face that the polarisation points towards, which can move a barrier by several tenths of an eV.", "r²SCAN+rVV10": -4.55, "PBEsol": -4.21, "LDA": -4.68, "RPBE": -3.68}, {"member": "1 O added for each outermost cation", "note": "The film is reconstructed at the face that the polarisation points towards, which can move a barrier by several tenths of an eV.", "r²SCAN+rVV10": -4.34, "PBEsol": -4.02, "LDA": -4.52, "RPBE": -3.38}], "agreement": {"margin": 0.05, "all methods": {"on_each_member's_sign": {"agree": 6, "disagree": 0}, "on_each_pair's_order": {"agree": 13, "disagree": 0, "too_close_to_tell": 2}}, "PBEsol against r²SCAN+rVV10": {"on_each_member's_sign": {"agree": 6, "disagree": 0}, "on_each_pair's_order": {"agree": 13, "disagree": 0, "too_close_to_tell": 2}, "mean_difference": 0.01, "mean_absolute_difference_as_percent_of_the_mean_size": 7.2, "mean_absolute_difference_in_changes_between_members_as_percent_of_their_mean_size": 7.2}, "LDA against r²SCAN+rVV10": {"on_each_member's_sign": {"agree": 6, "disagree": 0}, "on_each_pair's_order": {"agree": 13, "disagree": 0, "too_close_to_tell": 2}, "mean_difference": -0.0117, "mean_absolute_difference_as_percent_of_the_mean_size": 3.1, "mean_absolute_difference_in_changes_between_members_as_percent_of_their_mean_size": 3.3}, "RPBE against r²SCAN+rVV10": {"on_each_member's_sign": {"agree": 6, "disagree": 0}, "on_each_pair's_order": {"agree": 13, "disagree": 0, "too_close_to_tell": 2}, "mean_difference": 0.055, "mean_absolute_difference_as_percent_of_the_mean_size": 18.9, "mean_absolute_difference_in_changes_between_members_as_percent_of_their_mean_size": 19.0}}}, {"quantity": "the energy of the change, with the film polarised downwards, in eV for each atom or OH added, removed or replaced, against the gases' molecules", "methods_and_checks": ["Each is a shorted, periodic stack at 0 K, relaxed in r²SCAN+rVV10 in VASP from one domain, with interfaces that the learned potential PET-MAD proposed. The other methods are single points on that structure. The electrodes are strained onto the film, by amounts and in cells that can differ between members. An alloy is one ordered arrangement. A stack with an electrode of pure Fe, Co or Ni has collinear spin, and any other has no spin, even if it's magnetic. These energies have no measured values to be checked against. Faces of nearly the same energy can have very different barriers, and the search can miss a lower one. Between HfO₂, Hf₀.₅Zr₀.₅O₂ and ZrO₂ on one electrode, beyond the usual shift between those films, 30% of the barriers differed by over 0.25 eV (14% of their mean), and the worst by 2.5 eV, which can reverse the change on switching. So such a difference may come from the face that was found, and not from the film or electrode."], "members": [{"member": "1 O removed for each outermost cation", "note": "The film is reconstructed at the face that the polarisation points towards, which can move a barrier by several tenths of an eV.", "r²SCAN+rVV10": 4.58, "PBEsol": 4.3, "LDA": 4.79, "RPBE": 3.7}, {"member": "1/2 O removed for each outermost cation", "note": "The film is reconstructed at the face that the polarisation points towards, which can move a barrier by several tenths of an eV. It has doubts on the k-mesh.", "r²SCAN+rVV10": 4.52, "PBEsol": 4.21, "LDA": 4.67, "RPBE": 3.69}, {"member": "1/6 O removed for each outermost cation", "note": "The film is reconstructed at the face that the polarisation points towards, which can move a barrier by several tenths of an eV.", "r²SCAN+rVV10": 4.5, "PBEsol": 4.22, "LDA": 4.69, "RPBE": 3.61}, {"member": "1/6 O added for each outermost cation", "note": "It has doubts on the k-mesh.", "r²SCAN+rVV10": -4.23, "PBEsol": -3.92, "LDA": -4.38, "RPBE": -3.41}, {"member": "1/2 O added for each outermost cation", "note": "The film is reconstructed at the face that the polarisation points towards, which can move a barrier by several tenths of an eV.", "r²SCAN+rVV10": -4.28, "PBEsol": -3.97, "LDA": -4.42, "RPBE": -3.48}, {"member": "1 O added for each outermost cation", "note": "The film is reconstructed at the face that the polarisation points towards, which can move a barrier by several tenths of an eV.", "r²SCAN+rVV10": -4.04, "PBEsol": -3.76, "LDA": -4.23, "RPBE": -3.2}], "agreement": {"margin": 0.05, "all methods": {"on_each_member's_sign": {"agree": 6, "disagree": 0}, "on_each_pair's_order": {"agree": 12, "disagree": 0, "too_close_to_tell": 3}}, "PBEsol against r²SCAN+rVV10": {"on_each_member's_sign": {"agree": 6, "disagree": 0}, "on_each_pair's_order": {"agree": 13, "disagree": 0, "too_close_to_tell": 2}, "mean_difference": 0.005, "mean_absolute_difference_as_percent_of_the_mean_size": 6.8, "mean_absolute_difference_in_changes_between_members_as_percent_of_their_mean_size": 6.9}, "LDA against r²SCAN+rVV10": {"on_each_member's_sign": {"agree": 6, "disagree": 0}, "on_each_pair's_order": {"agree": 13, "disagree": 0, "too_close_to_tell": 2}, "mean_difference": 0.0117, "mean_absolute_difference_as_percent_of_the_mean_size": 3.9, "mean_absolute_difference_in_changes_between_members_as_percent_of_their_mean_size": 4.2}, "RPBE against r²SCAN+rVV10": {"on_each_member's_sign": {"agree": 6, "disagree": 0}, "on_each_pair's_order": {"agree": 12, "disagree": 0, "too_close_to_tell": 3}, "mean_difference": -0.0233, "mean_absolute_difference_as_percent_of_the_mean_size": 19.3, "mean_absolute_difference_in_changes_between_members_as_percent_of_their_mean_size": 19.4}}}]}